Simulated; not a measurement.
{"formula": "CsTl2LaCl6", "space_group": "R3", "property": "refractive index and optical absorption", "method": {"name": "r²SCAN with spin–orbit coupling, by independent particles, with the shift that would give HSE06's gap without the coupling, and without excitons, local fields or phonons", "program": "dft", "known_error": "In our tests it missed 15 measured gaps of compounds of Tl, Pb or Bi by 0.4 eV on average, mostly too low, and eight refractive indices were 4% too high."}, "notes": ["Each transition is smeared by 0.1 eV, which limits how well an onset is placed.", "r²SCAN misplaces the f levels of La, so the transitions from or to them are unreliable.", "In our tests on five halides of Tl or Pb, HSE06's gap with the coupling was 0.4 to 1.0 eV narrower than the measured one.", "The remaining notes are on the crystal's structure and ground state.", "Without spin–orbit coupling, the gap in r²SCAN+rVV10 of a halide of Tl or Pb is typically about 10% too narrow.", "With spin–orbit coupling a gap in r²SCAN+rVV10 is usually too narrow, so it needn't be nearer the real one than the gap without."], "caution": "The crystal's structure or ground state is in some doubt; see the notes after the results.", "structure": {"cell": {"a": 8.113, "c": 18.8}, "sites": [["Cs", "3a", 0, 0, 0], ["Tl", "3a", 0, 0, 0.2286], ["Tl", "3a", 0, 0, 0.75], ["La", "3a", 0, 0, 0.5279], ["Cl", "9b", 0.0577, 0.713, 0.124], ["Cl", "9b", 0.0933, 0.3913, 0.2937]], "relaxed_in": "r²SCAN+rVV10", "starting_structure": "a calculated one from the Alexandria database"}, "values": {"refractive_index_at_long_wavelengths": 1.77, "electronic_permittivity": 3.14, "refractive_index_at_589_nm": 1.81, "refractive_index_at_589_nm_by_polarisation": {"across c": 1.82, "along c": 1.79}, "birefringence_at_long_wavelengths": 0.023, "birefringence_at_589_nm": 0.026, "abbe_number": 29, "onset_of_direct_absorption_at_1_per_μm_eV": 5.23, "onset_above_band_gap_eV": 0.31, "onset_of_direct_absorption_at_10_per_μm_eV": 5.28, "direct_absorption_at_589_nm_per_μm": 0, "efficiency_of_an_ideal_solar_cell_0.5_μm_thick_by_direct_absorption_percent": 0.0}, "ground_state": {"method": "r²SCAN+rVV10", "program": "dft", "energy_above_hull_meV_per_atom": 85, "magnetic_order": "none"}, "notes_on_the_results": {"notes": ["Every transition is moved up by 0.94 eV, which without the coupling would make the least direct gap 5.35 eV, as in HSE06. The coupling narrows r²SCAN's least direct gap by 0.12 eV, to 4.29 eV, which the shift makes 5.23 eV. It narrows r²SCAN's band gap by 0.21 eV, and the same change turns the 5.13 eV in HSE06 into 4.92 eV.", "Up to 12 eV, the mean ε₂, smoothed by 0.1 eV, has peaks of 4.6 at 7.7 eV and 3.5 at 9.6 eV.", "Without the coupling, by the same functional and shift, absorption would reach 1 per μm at 5.35 eV, which is 0.22 eV above its band gap of 5.13 eV; the index at 589 nm would be 1.80; the Abbe number would be 30.8; a film's efficiency would be 0.0%.", "HSE06's own gap with the coupling is 4.77 eV, where this spectrum takes 4.92.", "The remaining notes are on the crystal's structure and ground state.", "The crystal's relaxation moved far from the starting structure."]}, "run_times": {"this_property": ["r²SCAN single point, 2 runs (10 atoms): 11 s (3×3×3 k-mesh) and 24 s (5×5×5 k-mesh) on 4 vCPUs (Intel Xeon).", "r²SCAN single point with band energies, 2 runs (10 atoms, 3×3×3 k-mesh): 24 s (bands at 25 k-points) and 34 s (bands at 47 k-points) on 4 vCPUs (Intel Xeon).", "HSE06 single point with band energies (10 atoms, 16 k-points, bands at 2 k-points): 26 s on 16 vCPUs (Intel Xeon).", "r²SCAN+SOC single point with band energies (10 atoms, 3×3×3 k-mesh, with a search for the band edges over many further k-points): 13 s on 16 vCPUs (Intel Xeon).", "r²SCAN+SOC single point with independent-particle optics (10 atoms, 4×4×4 k-mesh, 12×12×12 k-mesh for the optics, 234 bands): 15 min on 16 vCPUs (Intel Xeon).", "r²SCAN single point with independent-particle optics (10 atoms, 4×4×4 k-mesh, 12×12×12 k-mesh for the optics, 117 bands): 39 s on 16 vCPUs (AMD EPYC).", "r²SCAN single point with independent-particle optics (10 atoms, 4×4×4 k-mesh, 117 bands, k·p interpolation between the k-points): 50 s on 4 vCPUs (Intel Xeon).", "Together these used 4.5 vCPU-hours."]}}